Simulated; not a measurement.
{"property": "binding of a point defect to a dislocation", "host": "AlSb", "host_structure": "zinc-blende", "dislocation": "30° Shockley partial", "burgers_vector": "1/6⟨112⟩, 2.52 Å long", "line": "⟨110⟩", "glide_plane": "{111}", "core": "Al core", "form": "glide set, with its core atoms paired along the line", "defect": "Cd in place of Al", "series": ["Substitutes for Al, and its vacancy, at the 30° Shockley partial (Al core) in AlSb, by defect", "Cd in place of Al at the dislocations of AlSb, by dislocation"], "definition": "The defect's energy in the perfect crystal less that at its best place found at the core, each over the same cell without it, so that a positive value means attraction. The defect is defined by the atoms added and removed, and may take any shape. The main value has the Fermi level at the middle of each method's own gap, and on each side the charge that HSE06 makes stable there, among those found. The cores' own bands keep their filling.", "cell": "A periodic cell of 576 atoms, 17.5 Å long along the line, has two straight dislocations of opposite sign, joined by a ribbon of intrinsic stacking fault. Each lies 21 Å from the nearest other, and the cell was strained to cancel its mean stress, except along the line. The two cores are chemically unlike, and can carry opposite charges, which shifts each one's electrostatic potential. One dislocation takes the defect.", "method": "Plane-wave PAW DFT in our DFT code, at 0 K, with no vibrations or spin–orbit coupling. Every run has a cutoff of 330 eV (the middle of its fade, and below the program's default for many elements), with our DFT code's larger frozen core for Sb, and Gaussian smearing of 0.01 eV. r²SCAN relaxed the structures, at its own lattice. The values in HSE06 and a dielectric-dependent r²SCAN hybrid (9.7% exact exchange, which is 1/ε∞ in r²SCAN) are single points on those. Each supercell's energy follows our DFT code's search for lower electronic states, magnetic ones included. The reference is a perfect supercell of 576 atoms with the same length along the line. Forces are under 0.02 eV/Å, at the k-point (¼, ¼, ¼). Charged cells have Kumagai and Oba's correction, with r²SCAN's static permittivity (a mean of 11.6), and the two cells are aligned by the potential at the atoms farthest from the cores. A charge counts only where our own test finds its carriers bound to the defect, and not spread through the cell or along a core. A carrier that only a hybrid's own relaxation would trap is missed.", "search": "At the core the learned potential PET-MAD made 62 relaxations, from unlike sites and from random leaps. At each charge of the main search another learned potential relaxed 42 starts. DFT relaxed 21 structures: the lowest of those and some sites picked for their strain or bonding, and at other charges its own lowest and some with a bond opened. The perfect crystal was searched likewise, with 4 in DFT.", "known_errors": "This kind of calculation missed its small check against measurements. In Si, r²SCAN binds neutral O 44% and neutral B 90% more strongly than measured, and neutral Au 53% more weakly, though measurements average over sites. A weaker check of sites, mostly against images of nitride alloys, passed with 9 of 10: in eight cases in GaN, AlN and diamond (four from one experiment) r²SCAN puts the solute on the observed side of the core, as its size alone would, and in GaN it picks the dislocation that gathers more Al, but not the one that gathers more Mg. Binding energies in other hosts, and the charge levels, are unchecked. In 15 repeats, a cell with 1.8 times the atoms changed r²SCAN's binding by 0.025 eV (3%) on average, and by up to 0.08 eV (20%) for a charged dopant in GaAs. In 5, a longer line changed it by 0.016 eV (1%) on average. In 29 random cases, two searches from different seeds, one twice as wide and neither with exchanges of atoms, gave main values within 0.05 eV in 25. For a vacancy and an interstitial in SiC they differed by 0.6 and 0.7 eV (19 and 66%). In 6 cases the energy at some charge differed by over 0.1 eV, so the other charges and the levels are less sure. On 67 bindings in 14 semiconductors, r²SCAN in VASP differed by 0.024 eV (2%) on average, and at most by 0.18 eV (43%), for Cu in InP. That leaves out five in which VASP ended in another spin state, and those in which it gave no value. In 58 tests of r²SCAN, PBEsol and RPBE on small cells, these settings gave forces within 0.5% of those at 600 eV with the default cores.", "doubts": ["A charged defect's binding here includes the electrostatic potential of a charged line, which depends on the distance to the other core, and in a real crystal on its screening."], "charge": {"at_the_core": -1, "in_the_perfect_crystal": -1}, "binding_energy_eV": {"r²SCAN": 0.11, "HSE06": 0.12, "dielectric-dependent r²SCAN hybrid": 0.11}, "agreement": "All find attraction. They span 0.01 eV, or 9% of their mean size.", "by_charge": {"+3": {"r²SCAN at the core": "3 Sb at 2.71–2.72 Å, 0.0 μB, but not stable while the clean core is neutral, so the core itself may hold these carriers", "r²SCAN in the perfect crystal": "not calculated"}, "+2": {"r²SCAN at the core": "3 Sb at 2.71–2.72 Å, 1.0 μB, but not stable while the clean core is neutral, so the core itself may hold these carriers", "r²SCAN in the perfect crystal": "not calculated"}, "+1": {"r²SCAN at the core": "3 Sb at 2.71–2.72 Å, 0.0 μB", "r²SCAN in the perfect crystal": "leaves holes in a band"}, "0": {"r²SCAN at the core": "4 Sb at 2.78–2.82 Å, 1.0 μB", "r²SCAN in the perfect crystal": "leaves holes in a band"}, "−1": {"r²SCAN at the core": "4 Sb at 2.80–2.83 Å, 0.0 μB", "r²SCAN in the perfect crystal": "4 Sb at 2.77 Å, 0.0 μB", "binding_eV": {"r²SCAN": 0.11, "HSE06": 0.12}}}, "charge_levels": {"about": "Transitions between the charges that count, in eV above the perfect crystal's valence edge, so with no shallow, hydrogen-like ones. HSE06 has only the charges that r²SCAN makes stable, or nearly so, in or near its gap, at the core or in the crystal. The core's are given only within the window in which the clean core stays neutral, as judged by the clean array's bands and by opening a bond to trap two carriers.", "r²SCAN": {"crystal's_gap": 1.52, "in_the_perfect_crystal": "none found", "window": [0.14, 1.0], "at_the_core": {"+1/−1": 0.56}, "binding_eV_with_the_Fermi_level_at_the_window's_ends": [0.96, 0.11]}, "HSE06": {"crystal's_gap": 1.79, "in_the_perfect_crystal": "none found", "window": [0.28, 1.35], "at_the_core": {"+1/−1": 0.75}, "binding_eV_with_the_Fermi_level_at_the_window's_ends": [1.06, 0.12]}}, "by_place": {"about": "r²SCAN's binding at each unlike place that it relaxed, with the charge −1 there and in the perfect crystal. It leaves out 1 where the defect didn't hold that charge or the other dislocation changed, which may be lower.", "columns": ["x from the core's middle (Å)", "y", "the clean site's volume (% over the crystal's)", "nearest atoms", "binding (eV)"], "rows": [[2.0, -3.2, 4.5, "4 Sb at 2.80–2.83 Å", 0.11], [2.0, -3.3, 3.5, "4 Sb at 2.79–2.83 Å", 0.09], [-1.9, -3.3, 2.0, "4 Sb at 2.77–2.83 Å", 0.04], [-10.7, -10.4, 0.1, "4 Sb at 2.77–2.78 Å", -0.01, "between the dislocations"], [-1.1, 4.0, -4.9, "4 Sb at 2.73–2.78 Å", -0.39], [0.2, 0.5, -3.7, "1 Al + 3 Sb at 2.61–2.84 Å", -0.39]]}, "structures_in_r²SCAN": {"about": "Of the main states. Atoms are given in Å from the guest, with z along the line, and at the core y normal to {111}. The crystal's nearest neighbours are 2.68 Å apart. A Löwdin charge depends on its basis, and suits only a comparison of the two places.", "clean_core": {"period_ang": 8.74, "in_8.74_ang_of_line": {"rings_of_3_4_5_or_7_atoms": {"5": 3}, "atoms_without_their_four_usual_neighbours": {"Al bonded to 1 Al and 3 Sb": 2}}, "shortest_and_longest_bonds_ang": {"Al–Sb": [2.63, 2.77], "Al–Al": [2.62, 2.62]}, "least_and_greatest_bond_angle_deg": [86, 129]}, "at_the_core": {"ang_from_the_core's_middle": 3.8, "side": "away from the extra half-plane (stretched)", "clean_site's_Voronoi_volume_percent_over_the_crystal's": 4.5, "clean_site's_neighbours": {"Sb": 4}, "electron's_potential_energy_at_the_clean_site_over_the_far_atoms'_eV": -0.05, "nearest_atoms": "4 Sb at 2.80–2.83 Å", "ang_off_its_site": 0.04, "host_atoms_that_moved_over_0.3_bonds": 0, "Lowdin_charge_e": 1.19, "moment_added_to_the_cell_muB": 0.0, "charge_correction_eV": 0.06, "atoms": ["Cd 0.00 0.00 0.00", "Sb 1.40 -0.97 2.23", "Sb 0.23 2.75 0.52", "Sb 1.36 -1.00 -2.24", "Sb -2.63 -0.88 -0.55", "Al 1.55 3.56 -1.63", "Al -3.91 -0.03 1.59", "Al 0.12 -0.04 4.36", "Al 1.30 -3.62 2.10", "Al 0.11 -0.06 -4.39", "Al -2.57 -3.54 -0.40", "Al 3.87 -0.09 -2.11", "Al 1.30 -3.64 -2.31", "Al 3.91 -0.10 2.30", "Al -1.91 3.82 1.71", "Sb -2.48 -0.83 3.85", "Al 1.68 3.50 2.62", "Sb 0.45 2.58 -3.89", "Al -3.91 -0.01 -2.77"]}, "in_the_perfect_crystal": {"nearest_atoms": "4 Sb at 2.77 Å", "ang_off_its_site": 0.0, "host_atoms_that_moved_over_0.3_bonds": 0, "Lowdin_charge_e": 1.2, "moment_added_to_the_cell_muB": 0.0, "charge_correction_eV": 0.06, "atoms": ["Cd 0.00 0.00 0.00", "Sb 1.31 -0.93 -2.26", "Sb 1.31 -0.93 2.26", "Sb -2.62 -0.93 0.00", "Sb 0.00 2.77 0.00", "Al 0.03 -0.02 -4.37", "Al 0.03 -0.02 4.38", "Al -2.55 -3.56 0.00", "Al -3.81 -0.02 -2.17", "Al -1.25 3.60 -2.17", "Al -3.81 -0.02 2.17", "Al -1.25 3.60 2.17", "Al 2.51 3.59 0.00", "Al 1.28 -3.56 -2.21", "Al 1.28 -3.56 2.21", "Al 3.79 -0.02 -2.21", "Al 3.79 -0.02 2.21"]}}, "run_times": ["r²SCAN relaxation of the host alone in the dipole's cell, with a search for lower electronic states, in our DFT code (576 atoms): 37 s on one H100.", "a search of a defect's sites and shapes, with the learned potential PET-MAD, 2 runs (576 atoms): 183 to 196 s each on 16 vCPUs (AMD EPYC, Intel Xeon).", "r²SCAN relaxation of the defect in the dipole's cell, with a search for lower electronic states, in our DFT code, 21 runs (576 atoms): 35 to 242 s each on one H100.", "relaxations with a learned potential, and not DFT, 8 runs (576 atoms): 3 to 10 s each on one shared H100.", "r²SCAN relaxation of the host after the guest has left, in the dipole's cell, with a search for lower electronic states, in our DFT code, 3 runs (576 atoms): 51 to 60 s each on one H100.", "HSE06 single point of the defect in the dipole's cell, with a search for lower electronic states, in our DFT code, 4 runs (576 atoms): 65 to 74 s each on one H100.", "HSE06 single point of the host alone in the dipole's cell, with a search for lower electronic states, in our DFT code (576 atoms): 66 s on one H100.", "r²SCAN relaxation of carriers that the clean core traps, in the dipole's cell, with a search for lower electronic states, in our DFT code, 2 runs (576 atoms): 34 to 206 s each on one H100.", "HSE06 single point of carriers that the clean core traps, in the dipole's cell, with a search for lower electronic states, in our DFT code (576 atoms): 61 s on one H100.", "dielectric-dependent r²SCAN hybrid single point of the defect in the dipole's cell, with a search for lower electronic states, in our DFT code (576 atoms): 98 s on one H100.", "dielectric-dependent r²SCAN hybrid single point of the host alone in the dipole's cell, with a search for lower electronic states, in our DFT code (576 atoms): 89 s on one H100.", "r²SCAN relaxation of the host alone in the perfect supercell, with a search for lower electronic states, in our DFT code (576 atoms): 31 s on one H100.", "r²SCAN relaxation of the defect in the perfect supercell, with a search for lower electronic states, in our DFT code, 4 runs (576 atoms): 36 to 65 s each on one H100.", "HSE06 single point of the defect in the perfect supercell, with a search for lower electronic states, in our DFT code (576 atoms): 75 s on one H100.", "HSE06 single point of the host alone in the perfect supercell, with a search for lower electronic states, in our DFT code (576 atoms): 67 s on one H100.", "dielectric-dependent r²SCAN hybrid single point of the defect in the perfect supercell, with a search for lower electronic states, in our DFT code (576 atoms): 97 s on one H100.", "dielectric-dependent r²SCAN hybrid single point of the host alone in the perfect supercell, with a search for lower electronic states, in our DFT code (576 atoms): 93 s on one H100."]}